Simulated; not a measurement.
{"formula": "Y4TeSe3", "space_group": "Pm-3m", "property": "Bader charges", "method": {"name": "r²SCAN+rVV10, with Bader's analysis of the density", "program": "our DFT code", "known_error": "In our tests on over 100 crystals, our DFT code's and VASP's mean charges of an element differed by 0.01 e in the median, and by about 0.3 e at most, in perchlorates, where our DFT code's match a calculation with all the electrons."}, "notes": ["Sites are numbered by element in the order of the structure's list, and are given only where an element's atoms differ by 0.05 e or more.", "A Bader charge is not an oxidation state: in a salt it's usually smaller, and in an alloy it also counts how the atoms share the space.", "Our own script averages the atoms' charges, and gives any maximum of the density on a bond between two like atoms of a non-metal or metalloid to those atoms.", "Electrons between the atoms, as in an electride, count as an atom's unless the density has a maximum there.", "The values leave out spin–orbit coupling."], "values": {"mean_charges_e": {"Y": 1.66, "Te": -1.69, "Se": -1.65}, "charges_of_unlike_sites_e": {"Y1": 1.71, "Y2": 1.65}, "mean_basin_volumes_Å3": {"Y": 16.5, "Te": 37.0, "Se": 32.5}}, "structure": {"cell": {"a": 5.853}, "sites": [["Y", "1a", 0, 0, 0], ["Y", "3c", 0, 0.5, 0.5], ["Te", "1b", 0.5, 0.5, 0.5], ["Se", "3d", 0.5, 0, 0]], "relaxed_in": "r²SCAN+rVV10", "starting_structure": "a calculated one from the Alexandria database"}, "ground_state": {"method": "r²SCAN+rVV10", "program": "our DFT code", "energy_above_hull_meV_per_atom": 80, "magnetic_order": "none"}, "notes_on_the_results": {"notes": ["The remaining notes are on the crystal's structure and ground state.", "Another structure of this formula, one from Alexandria in space group P6_3/mmc, lies 74 meV per atom below the crystal."]}, "run_times": {"this_property": ["Our DFT code, r²SCAN+rVV10 single point with Bader charges (8 atoms, 500 k-points): 13 s on 4 vCPUs (AMD EPYC)."]}}